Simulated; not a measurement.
{"series": "One C atom in each repeat of the asymmetric 61.9° boundary (1 -5 5)/(-7 -1 1) (Σ17) of Mo (bcc)", "what_changes": "its site, of which the three lowest are chosen and the rest sampled", "about": "These values are gathered from the members' own records, and the series may have further members that aren't given here. A pair of members is compared in the methods that have both. The methods disagree on it if two put it in opposite orders, each by more than any stated margin, and it's otherwise too close to tell if one is within that margin. Signs are counted likewise. A percentage is null where the mean size is within the margin. Agreement between methods doesn't show that they're right.", "quantities": [{"quantity": "the added specific resistance at 300 K, in fΩ m²", "methods_and_checks": ["Plane-wave DFT, of one flat boundary in a small repeat, which r²SCAN relaxed from learned potentials' proposals. Clean, it has about 0.95 fΩ m² in r²SCAN. A resistance is from the Landauer transmission, and leaves out the perfect crystals' ballistic one. We found no usable measurement of what a known amount of an impurity adds to a boundary's resistance. On elemental metals' clean boundaries this method missed its lab check, as in earlier studies, since real polycrystals resisted up to several times as much. These energies haven't been compared with measurements."], "members": [{"member": "number 1 of a learned potential's 64 sites", "r²SCAN": 0.063, "PBEsol": 0.064, "LAK": 0.061}, {"member": "number 2 of a learned potential's 64 sites", "r²SCAN": -0.009, "PBEsol": -0.011, "LAK": -0.008}, {"member": "number 3 of a learned potential's 64 sites", "r²SCAN": -0.025, "PBEsol": -0.019, "LAK": -0.034}, {"member": "number 7 of a learned potential's 64 sites", "r²SCAN": -0.024, "PBEsol": -0.014, "LAK": -0.037}, {"member": "number 14 of a learned potential's 64 sites", "r²SCAN": 0.042, "PBEsol": 0.04, "LAK": 0.045}, {"member": "number 20 of a learned potential's 64 sites", "r²SCAN": 0.026, "PBEsol": 0.032, "LAK": 0.022}, {"member": "number 27 of a learned potential's 64 sites", "r²SCAN": -0.011, "PBEsol": -0.003, "LAK": -0.023}, {"member": "number 34 of a learned potential's 64 sites", "note": "Atoms in the middle between the two boundaries lie up to 0.2 Å from the crystal's sites, so the junction is strained where it meets the perfect crystals, and a longer cell may give other values.", "r²SCAN": -0.027, "PBEsol": -0.018, "LAK": -0.034}, {"member": "number 41 of a learned potential's 64 sites", "note": "Atoms in the middle between the two boundaries lie up to 0.3 Å from the crystal's sites, so the junction is strained where it meets the perfect crystals, and a longer cell may give other values.", "r²SCAN": 0.044, "PBEsol": 0.041, "LAK": 0.045}, {"member": "number 48 of a learned potential's 64 sites", "r²SCAN": 0.057, "PBEsol": 0.064, "LAK": 0.053}, {"member": "number 54 of a learned potential's 64 sites", "r²SCAN": 0.031, "PBEsol": 0.041, "LAK": 0.02}, {"member": "number 61 of a learned potential's 64 sites", "r²SCAN": 0.051, "PBEsol": 0.053, "LAK": 0.053}], "agreement": {"margin": 0.02, "all methods": {"on_each_member's_sign": {"agree": 6, "disagree": 0, "too_close_to_tell": 6}, "on_each_pair's_order": {"agree": 40, "disagree": 0, "too_close_to_tell": 26}}, "PBEsol against r²SCAN": {"on_each_member's_sign": {"agree": 7, "disagree": 0, "too_close_to_tell": 5}, "on_each_pair's_order": {"agree": 41, "disagree": 0, "too_close_to_tell": 25}, "mean_difference": 0.00433, "mean_absolute_difference_as_percent_of_the_mean_size": 16.1, "mean_absolute_difference_in_changes_between_members_as_percent_of_their_mean_size": 14.1}, "LAK against r²SCAN": {"on_each_member's_sign": {"agree": 9, "disagree": 0, "too_close_to_tell": 3}, "on_each_pair's_order": {"agree": 40, "disagree": 0, "too_close_to_tell": 26}, "mean_difference": -0.00458, "mean_absolute_difference_as_percent_of_the_mean_size": 16.8, "mean_absolute_difference_in_changes_between_members_as_percent_of_their_mean_size": 16.8}}}, {"quantity": "the segregation energy from the bulk, in eV for each guest, which favours the boundary if negative", "methods_and_checks": ["Plane-wave DFT, of one flat boundary in a small repeat, which r²SCAN relaxed from learned potentials' proposals. Clean, it has about 0.95 fΩ m² in r²SCAN. A resistance is from the Landauer transmission, and leaves out the perfect crystals' ballistic one. We found no usable measurement of what a known amount of an impurity adds to a boundary's resistance. On elemental metals' clean boundaries this method missed its lab check, as in earlier studies, since real polycrystals resisted up to several times as much. These energies haven't been compared with measurements."], "members": [{"member": "number 1 of a learned potential's 64 sites", "r²SCAN": -2.29, "PBEsol": -2.33, "RPBE": -2.09}, {"member": "number 2 of a learned potential's 64 sites", "r²SCAN": -2.04, "PBEsol": -2.05, "RPBE": -1.81}, {"member": "number 3 of a learned potential's 64 sites", "r²SCAN": -1.82, "PBEsol": -1.82, "RPBE": -1.61}, {"member": "number 7 of a learned potential's 64 sites", "r²SCAN": -1.55, "PBEsol": -1.63, "RPBE": -1.38}, {"member": "number 14 of a learned potential's 64 sites", "r²SCAN": -1.59, "PBEsol": -1.6, "RPBE": -1.47}, {"member": "number 20 of a learned potential's 64 sites", "r²SCAN": -1.41, "PBEsol": -1.43, "RPBE": -1.27}, {"member": "number 27 of a learned potential's 64 sites", "r²SCAN": -0.93, "PBEsol": -0.93, "RPBE": -0.81}, {"member": "number 34 of a learned potential's 64 sites", "note": "Atoms in the middle between the two boundaries lie up to 0.2 Å from the crystal's sites, so the junction is strained where it meets the perfect crystals, and a longer cell may give other values.", "r²SCAN": -0.71, "PBEsol": -0.65, "RPBE": -0.65}, {"member": "number 41 of a learned potential's 64 sites", "note": "Atoms in the middle between the two boundaries lie up to 0.3 Å from the crystal's sites, so the junction is strained where it meets the perfect crystals, and a longer cell may give other values.", "r²SCAN": -0.67, "PBEsol": -0.69, "RPBE": -0.63}, {"member": "number 48 of a learned potential's 64 sites", "r²SCAN": -0.47, "PBEsol": -0.52, "RPBE": -0.44}, {"member": "number 54 of a learned potential's 64 sites", "r²SCAN": -0.07, "PBEsol": -0.15, "RPBE": -0.04}, {"member": "number 61 of a learned potential's 64 sites", "r²SCAN": -0.07, "PBEsol": -0.07, "RPBE": -0.06}], "agreement": {"margin": 0.1, "all methods": {"on_each_member's_sign": {"agree": 10, "disagree": 0, "too_close_to_tell": 2}, "on_each_pair's_order": {"agree": 63, "disagree": 0, "too_close_to_tell": 3}}, "PBEsol against r²SCAN": {"on_each_member's_sign": {"agree": 10, "disagree": 0, "too_close_to_tell": 2}, "on_each_pair's_order": {"agree": 63, "disagree": 0, "too_close_to_tell": 3}, "mean_difference": -0.0208, "mean_absolute_difference_as_percent_of_the_mean_size": 2.7, "mean_absolute_difference_in_changes_between_members_as_percent_of_their_mean_size": 4.8}, "RPBE against r²SCAN": {"on_each_member's_sign": {"agree": 10, "disagree": 0, "too_close_to_tell": 2}, "on_each_pair's_order": {"agree": 63, "disagree": 0, "too_close_to_tell": 3}, "mean_difference": 0.113, "mean_absolute_difference_as_percent_of_the_mean_size": 10.0, "mean_absolute_difference_in_changes_between_members_as_percent_of_their_mean_size": 10.3}}}]}